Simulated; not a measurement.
{"formula": "Li2C6H4O8S2·2H2O", "space_group": "P-1", "property": "point defect", "of": {"defect": "Li vacancy"}, "method": {"name": "HSE06 supercell at one k-point, with the atoms held where r²SCAN+rVV10 left them after a search in PBEsol, and corrected for its size", "program": "VASP 6.6.1, with our DFT code for the band gap and the permittivities, and pydefect 0.10.1 for the correction"}, "notes": ["Charges from +3 to −1 were calculated, in a supercell of 112 atoms whose images lie 10.6 Å apart. There, at one mean-value k-point, away from Γ, VASP relaxed eight defect structures with PBEsol, and then, with r²SCAN+rVV10, the best at each charge that the defect held. A relaxation stops, often at its first step in the second functional, once it is predicted to gain under 4 meV more in the first or 8 meV in the second, and that gain is counted. One that runs out of steps may have up to 50 meV left. The size correction (after Kumagai and Oba) uses a static permittivity of 4.0 to 4.9 by axis.", "The remaining notes are on the crystal's structure and ground state.", "The gap in r²SCAN+rVV10 is typically 20 to 30% too narrow, by our tests."], "caution": "Some of these results are doubtful; see the notes after them.", "structure": {"cell": {"a": 4.686, "b": 7.057, "c": 8.341, "alpha": 92.62, "beta": 95.51, "gamma": 101.29}, "sites": [["Li", "2i", 0.1804, 0.3529, 0.4726], ["H", "2i", 0.0032, 0.0753, 0.2818], ["H", "2i", 0.2344, 0.9757, 0.6078], ["H", "2i", 0.3348, 0.8078, 0.9541], ["H", "2i", 0.3718, 0.7324, 0.6853], ["C", "2i", 0.4065, 0.6729, 0.9729], ["C", "2i", 0.4048, 0.5984, 0.1241], ["C", "2i", 0.5022, 0.5744, 0.8471], ["O", "2i", 0.11, 0.8623, 0.6471], ["O", "2i", 0.0796, 0.5903, 0.3586], ["O", "2i", 0.1892, 0.8893, 0.2162], ["O", "2i", 0.4387, 0.2068, 0.5987], ["O", "2i", 0.5074, 0.641, 0.6972], ["S", "2i", 0.298, 0.7291, 0.2853]], "relaxed_in": "r²SCAN+rVV10", "starting_structure": "a measured one from the Crystallography Open Database"}, "values": {"stable_charges": null, "transition_levels": null}, "ground_state": {"method": "r²SCAN+rVV10", "program": "our DFT code", "energy_above_hull_meV_per_atom": 126, "magnetic_order": "none"}, "notes_on_the_results": {"notes": ["VASP then ran HSE06 on two of the defect's structures and on the perfect cell, with the atoms held. Those are the states that were stable in r²SCAN or might become so, and the hybrid hasn't tested any other charge. The valence-band top is the perfect cell's highest level, moved by r²SCAN's step from its k-point to the true top, and the gap of 4.2 eV is HSE06's by our DFT code.", "Its levels in HSE06 aren't settled, since not every run finished soundly.", "Counting from the valence-band top, the study from r²SCAN+rVV10's energies, in the same gap, has (0/−1) not settled.", "These further numbers aren't settled. HSE06 has only a state at a charge of −1, and so no level."], "on_the_method": {"known_error": "This sort of defect wasn't checked systematically, but donors' levels deeper than 0.1 eV were 0.3 eV from measured ones on average, and anion vacancies' 0.5 eV."}}, "run_times": {"this_property": ["Our DFT code, r²SCAN single point, 2 runs (28 atoms): 6 s (40 k-points) and 15 s (160 k-points) on 16 vCPUs (AMD EPYC).", "Our DFT code, r²SCAN single point with band energies, 2 runs (28 atoms, 40 k-points): 10 s (bands at 23 k-points) and 15 s (bands at 141 k-points) on 16 vCPUs (AMD EPYC).", "Our DFT code, HSE06 single point with band energies (28 atoms, 24 k-points, bands at 2 k-points): 47 s on 16 vCPUs (AMD EPYC).", "Our DFT code, r²SCAN single point with band energies (28 atoms, 72 k-points, bands at 4 k-points): 14 s on 16 vCPUs (Intel Xeon).", "Our DFT code, r²SCAN DFPT Γ-point phonons, permittivity and Born charges with their ground state (28 atoms, 40 k-points, further k-points of its own for the field's response): 99 s on 16 vCPUs (Intel Xeon).", "pydefect, finite-size charge corrections, 31 runs: 2 to 4 s each on 4 vCPUs, summing to 75 s.", "Its runs, timed or not, include those on the perfect crystal, and the semilocal search for the defect's structures."]}}